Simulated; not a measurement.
{"formula": "Eu3Sb4S9", "space_group": "Pnma", "property": "a calculation that gave no result", "of": "relaxed structure and ground state", "method": {"name": "r²SCAN", "program": "VASP 6.6.1", "in_general": "The crystal is relaxed with density functional theory in VASP, a plane-wave PAW code, using r²SCAN, a meta-GGA functional, with spin. DFT starts from a learned potential's guess (PET-MAD or PET-OMat) where that lies near the starting structure, and from the starting structure too where the guess goes far. A few collinear magnetic orders are tried wherever a moment survives, and the relaxation keeps the starting symmetry unless such an order lowers it. All this is at 0 K, for perfectly ordered crystals, without zero-point energy, spin–orbit coupling, a Hubbard U or long-range dispersion forces. VASP gives the energies, forces and stresses, and our own optimiser moves the atoms and the cell, with the stress corrected for the finite cutoff."}, "notes": ["Its times may leave out other runs that it had begun."], "structure": {"relaxed_in": null, "starting_structure": "a measured one from the Crystallography Open Database", "before_relaxation": {"space_group": "Pnma", "cell": {"a": 16.495, "b": 4.031, "c": 23.843}, "sites": [["Eu", "4c", 0.057, 0.25, 0.2335], ["Eu", "4c", 0.1222, 0.25, 0.0543], ["Eu", "4c", 0.3259, 0.25, 0.1731], ["Sb", "4c", 0.0879, 0.25, 0.8936], ["Sb", "4c", 0.1681, 0.25, 0.5052], ["Sb", "4c", 0.2542, 0.25, 0.8208], ["Sb", "4c", 0.4714, 0.25, 0.894], ["S", "4c", 0.0394, 0.25, 0.6956], ["S", "4c", 0.1372, 0.25, 0.3486], ["S", "4c", 0.2498, 0.25, 0.59], ["S", "4c", 0.2533, 0.25, 0.9647], ["S", "4c", 0.2971, 0.25, 0.7237], ["S", "4c", 0.3653, 0.25, 0.3006], ["S", "4c", 0.4369, 0.25, 0.0672], ["S", "4c", 0.4384, 0.25, 0.4635], ["S", "4c", 0.4481, 0.25, 0.6381]]}}, "notes_on_the_results": {"notes": ["It was stopped before it finished."]}, "run_times": {"this_calculation": ["The learned potential PET-OMat, first guess at the structure, which DFT may not use (64 atoms): 12 s on 4 vCPUs (AMD EPYC).", "VASP, r²SCAN single point, unfinished, 2 runs (64 atoms, 6 k-points, spin-polarised, light settings): 6.0 h each on 16 vCPUs.", "Together these used 192 vCPU-hours."]}}